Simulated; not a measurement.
{"formula": "La2PtCuGe4", "space_group": "Amm2", "property": "plasma frequency and Fermi velocity", "method": {"name": "r²SCAN", "program": "The DFT code and BoltzTraP2 26.3.1", "known_error": "In our tests on 28 metals, its plasma frequencies missed the measured ones by 13% in the median and were mostly too high, most of all in the magnets Fe and FeSn, at 1.7 and 2.6 times the measured."}, "notes": ["BoltzTraP2 interpolated the bands from 1454 irreducible k-points. The sums over the Fermi surface are at 300 K, without spin–orbit coupling. The plasma frequency is Drude's, unscreened. All electrons are taken to have one mean free path λ, which isn't calculated. Correlations that make electrons heavier are left out."], "values": {"plasma_frequency_eV": 3.25, "rms_fermi_velocity_1e5_m_per_s": 5.24, "resistivity_times_mean_free_path_1e-16_ohm_m2": 26.2, "lowest_plasma_frequency_eV": 2.59, "highest_plasma_frequency_eV": 3.74, "resistivity_times_mean_free_path_along_best_axis_1e-16_ohm_m2": 20.6, "resistivity_times_mean_free_path_along_worst_axis_1e-16_ohm_m2": 34.8}, "structure": {"cell": {"a": 4.353, "b": 4.403, "c": 17.265}, "sites": [["La", "2a", 0, 0, 0], ["La", "2b", 0.5, 0, 0.215], ["Pt", "2a", 0, 0, 0.7917], ["Cu", "2b", 0.5, 0, 0.4338], ["Ge", "2a", 0, 0, 0.3623], ["Ge", "2a", 0, 0, 0.6484], ["Ge", "2b", 0.5, 0, 0.572], ["Ge", "2b", 0.5, 0, 0.8637]], "relaxed_in": "r²SCAN", "starting_structure": "a calculated one from the Open Quantum Materials Database"}, "ground_state": {"method": "r²SCAN", "program": "dft", "energy_above_hull_meV_per_atom": 2, "magnetic_order": "none"}, "notes_on_the_results": {"notes": ["The plasma frequency is 3.74 eV along b, 3.32 along a and 2.59 along c, with a root mean square of 3.25. On their own k-mesh, these sums have 0.30 states per eV and atom at the Fermi level.", "The resistivity times λ is 20.6 × 10⁻¹⁶ Ω m² along b, 26.8 along a and 34.8 along c, with a harmonic mean of 26.2."]}, "run_times": {"this_property": ["r²SCAN single point with band energies (8 atoms, 270 k-points, bands at 88 k-points): 35 s on 4 vCPUs (AMD EPYC).", "r²SCAN single point with band energies, 6 runs (8 atoms, 270 k-points): from 15 s (bands at 216 k-points) to 47 s (bands at 1,454 k-points) on 16 vCPUs (AMD EPYC), summing to 2.6 min.", "BoltzTraP2, band interpolation and Boltzmann transport, 4 runs (8 atoms, 5 bands): from 4 s (88 irreducible k-points) to 12 s (1,454 irreducible k-points) on 4 vCPUs (AMD EPYC), summing to 26 s.", "Together these used 45 vCPU-minutes."]}}